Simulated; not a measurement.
{"formula": "BiCl3", "space_group": "P-31m", "property": "spin–orbit splittings at the band edges", "method": {"name": "r²SCAN with spin–orbit coupling", "program": "dft", "known_error": "In our tests on 11 semiconductors with no atom heavier than tellurium, r²SCAN's split-off energies were typically 5% under the measured ones (in Carrier and Wei, arXiv:cond-mat/0403409), while its gaps are usually too narrow, and its spin splittings have had only one test against measurement (Sakano et al., arXiv:1205.3005)."}, "notes": ["The bands, and so the gap, were made self-consistent with spin–orbit coupling, with no atom moved.", "The crystal has an inversion, which with time reversal keeps every level twofold, so no band's spins are split.", "The remaining notes are on the crystal's structure and ground state.", "Without spin–orbit coupling, the gap in r²SCAN+rVV10 of a compound of Pb, Bi or Po can be far wider than the real one, as it is in PbTe and Bi₂Te₃.", "With spin–orbit coupling a gap in r²SCAN+rVV10 is usually too narrow, so it needn't be nearer the real one than the gap without."], "caution": "The crystal's structure or ground state is in some doubt; see the notes after the results.", "structure": {"cell": {"a": 6.895, "c": 6.009}, "sites": [["Bi", "2c", "1/3", "2/3", 0], ["Cl", "6k", 0.3447, 0, 0.2541]], "relaxed_in": "r²SCAN+rVV10", "starting_structure": "a calculated one from the Open Quantum Materials Database"}, "values": {"r²SCAN_gap_without_the_coupling_eV": 3.43, "r²SCAN_gap_with_the_coupling_eV": 2.52, "valence_top_at": "A", "conduction_bottom_at": "A", "valence_spin_splitting_meV": 0, "valence_spin_splitting_coefficient_α_eV_Å": 0, "conduction_spin_splitting_meV": 0, "conduction_spin_splitting_coefficient_α_eV_Å": 0}, "ground_state": {"method": "r²SCAN+rVV10", "program": "dft", "energy_above_hull_meV_per_atom": 33, "magnetic_order": "none"}, "notes_on_the_results": {"notes": ["Without the coupling, neither edge is a threefold level that lies clear of the other bands, so no split-off energy is given.", "The remaining notes are on the crystal's structure and ground state.", "The crystal lies 33 meV per atom above another structure of this formula, one from our own calculations in space group Cmc2_1.", "Another structure of this formula, one from the Materials Project in space group Pnma, lies 23 meV per atom below the crystal."]}, "run_times": {"this_property": ["r²SCAN single point, 2 runs (8 atoms): 6 s (4×4×4 k-mesh) and 9 s (150 k-points) on 4 vCPUs (Intel Xeon).", "r²SCAN single point with band energies, 3 runs (8 atoms, 4×4×4 k-mesh): from 7 s (bands at 6 k-points) to 13 s (bands at 48 k-points) on 4 vCPUs (Intel Xeon), summing to 28 s.", "r²SCAN+SOC single point with band energies (8 atoms, 4×4×4 k-mesh, with a search for the band edges over many further k-points): 7 s on 16 vCPUs (Intel Xeon).", "Together these used 4.7 vCPU-minutes."]}}